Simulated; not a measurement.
{"material": "amorphous SiO₂/largely crystalline HfO₂ with an oxide layer of 75% Mo and 25% Pa", "family": "dipole layers between amorphous silica and largely crystalline hafnia", "design": {"dopant": "Pa", "codopant": "Mo", "share": 75}, "added_cations_1e14_per_cm2": {"Mo": 5.44, "Pa": 1.81}, "method": "Learned potentials made this structure. NEP89 quenched the two films, and PET-MAD relaxed them, and then, with every mass set to 25 u, melted the middle of the stack at 5000 K, held it at 3200 K for 4.5 ps, cooled it to 1400 K in 9 ps and then to 100 K, and relaxed it. r²SCAN at 500 eV (PAW, Γ point, dipole correction) then relaxed it for up to 12 steps, towards 0.12 eV/Å. Atoms tagged 0 stayed where the potentials put them, and those tagged 2 moved as one body. The undoped stacks' and crystalline oxides' values were calculated beforehand in the DFT code, with the same PAW files. A threshold shift is the vacuum step of a blank, which is the same stack with a layer of HfO₂, less this stack's.", "check_against_measurements": "This method missed its check: for six elements, differences between mean shifts were 0.32 V off, where 0.25 was allowed and predicting no change gives 0.44. That supports a large change's direction, and not its size. The other quantities are unchecked. No measured shift was compared for Mo. No measured shift was compared for Pa.", "limits": "There is no silicon channel, gate metal or fixed charge, and the layer was put at the interface by hand. The potentials have no explicit long-range electrostatics. PET-MAD's energies favour large dipoles more than r²SCAN's do, so it probably exaggerates differences between layers. The slab's free faces can set its gap. The melt's height is fixed by an assumed volume for each oxide, which the added thickness mostly repeats.", "note": "This is one small glass. Its step scatters from glass to glass by 0.6 to 1.2 V, depending on the layer, so only the mean of many is a prediction. A state's shares are as the DFT code divides it among the atoms, and another division would give other shares.", "zero_of_the_shifts": "The blank only adds HfO₂ to HfO₂, which should shift nothing, yet its vacuum step lies 0.26 ± 0.05 V from that of the stack with no layer, for an unknown cause. So the zero of these shifts is unsure by about that much, and those from the blank were mostly more negative than the measured ones. This layer's mean shift is negative from the blank and positive from the stack with no layer, so the calculation doesn't show which way it moves a threshold.", "threshold_shift_of_all_cells_V": {"mean": -0.238, "standard_error": 0.08, "cells": 124, "mean_from_the_stack_with_no_layer": 0.026}, "r2SCAN": {"vacuum_step_hafnia_less_silica_eV": 0.109, "slab_gap_eV": 1.242, "highest_filled_state_shares": {"O": 0.95, "Si": 0.0, "Hf": 0.05, "Mo": 0.0, "Pa": 0.0}, "lowest_empty_state_shares": {"O": 0.36, "Si": 0.03, "Hf": 0.0, "Mo": 0.61, "Pa": 0.0}, "threshold_shift_V": -1.136, "largest_force_left_eV_per_angstrom": 0.781, "dopants": {"Mo": {"effective_coordination_number": 4.18, "oxygen_bond_angstrom": 1.807, "share_of_its_oxygens_on_Si": 0.22, "share_of_its_oxygens_on_Hf": 0.41}, "Pa": {"effective_coordination_number": 6.31, "oxygen_bond_angstrom": 2.234, "share_of_its_oxygens_on_Si": 0.0, "share_of_its_oxygens_on_Hf": 0.86}}, "Si_O_Si_bridges": 45, "oxygens_on_one_Si": 6, "O_O_bonds": 0}, "structure_from_the_learned_potentials": {"cell_angstrom": [10.5, 10.5, 31.0], "elements": "O Si O Si O O O O O O Si O Si O O O O Si O Si O O O Si O O Si O O O O Si Si Si O O Si O Si O O O O O O O Si Si Si O Si O Si Si O Si O O O O Si O Si Si O O O O O O Si O O Hf O O O O O O O Hf O O Hf O O Hf Hf Hf Hf O O O O O Hf O O O O O Hf O Hf Hf Hf O Hf O Hf Hf O O O Hf O Hf Hf O O O O Hf O O O O O O Hf O O Hf O O Hf O O Hf Hf O O O O Mo O O O O O O O Mo O Pa O O O O O O O O O Mo O O Mo O Mo O Mo Pa O", "tags": "1000110001011011010110111001100111110001110011100010011110000100000001001121121222111222111222112121122121211221121121122122122221122211211222111111111111111111111111111111111", "positions_angstrom": [[0.842, 3.661, 10.211], [8.499, 0.38, 6.68], [6.005, 5.307, 8.273], [9.253, 5.872, 7.215], [7.538, 2.293, 12.158], [7.102, 3.688, 9.947], [2.183, 1.842, 8.461], [8.112, 10.235, 8.124], [0.698, 2.908, 6.541], [6.44, 8.947, 9.583], [9.8, 2.844, 7.388], [10.415, 6.049, 10.646], [0.964, 2.188, 9.52], [5.594, 0.103, 7.654], [3.973, 3.045, 12.61], [8.54, 10.374, 11.893], [1.512, 9.627, 8.13], [6.472, 7.818, 10.727], [10.091, 1.973, 8.724], [9.273, 7.056, 10.074], [4.48, 3.972, 10.16], [7.318, 10.379, 5.668], [6.778, 0.933, 10.052], [4.493, 4.353, 11.748], [3.747, 8.237, 12.513], [7.854, 5.862, 6.383], [1.434, 7.113, 6.366], [0.683, 4.259, 12.7], [2.771, 7.99, 10.108], [1.994, 0.681, 6.101], [9.397, 4.352, 7.754], [9.673, 9.214, 12.012], [1.526, 0.53, 11.939], [3.427, 1.556, 12.908], [9.752, 8.526, 10.545], [5.13, 6.957, 10.508], [5.011, 2.874, 6.465], [5.503, 6.865, 6.165], [4.252, 7.87, 6.173], [7.773, 6.861, 10.686], [2.886, 9.004, 20.541], [0.784, 1.099, 10.667], [9.069, 6.907, 8.479], [4.816, 9.271, 5.457], [0.664, 9.77, 12.378], [3.49, 5.672, 11.862], [7.39, 3.771, 11.53], [2.5, 8.381, 8.521], [2.096, 2.129, 6.857], [8.59, 2.023, 6.658], [3.699, 7.197, 11.222], [5.71, 4.23, 5.884], [5.738, 3.947, 9.149], [10.457, 4.558, 11.266], [8.895, 4.32, 11.64], [7.253, 0.815, 11.607], [1.759, 1.659, 13.154], [1.685, 7.072, 7.986], [0.053, 6.23, 6.247], [9.991, 10.393, 6.374], [1.025, 9.971, 6.6], [6.079, 4.546, 12.172], [6.66, 10.376, 8.836], [6.28, 5.552, 6.672], [3.852, 8.416, 7.64], [5.303, 1.534, 5.583], [3.381, 3.003, 6.431], [5.571, 2.79, 8.01], [1.128, 8.597, 5.771], [3.143, 0.531, 11.605], [5.718, 0.02, 6.031], [2.946, 6.941, 5.68], [0.996, 8.031, 21.51], [8.046, 9.533, 20.288], [6.392, 9.329, 23.723], [9.138, 3.855, 14.688], [2.933, 3.399, 19.996], [6.39, 4.082, 23.724], [6.372, 0.302, 19.921], [8.143, 3.756, 25.535], [8.142, 9.007, 25.536], [4.64, 5.196, 24.018], [2.147, 5.921, 16.795], [9.861, 7.661, 16.85], [8.036, 4.234, 20.154], [9.891, 9.33, 23.72], [1.149, 1.314, 25.483], [8.141, 10.445, 24.01], [1.092, 4.14, 20.309], [2.826, 1.601, 21.31], [6.336, 1.672, 21.415], [9.894, 1.355, 23.529], [4.643, 1.314, 25.482], [2.889, 4.083, 23.725], [3.242, 5.996, 19.797], [8.189, 0.197, 21.902], [4.643, 10.444, 24.01], [10.146, 5.658, 19.774], [1.14, 3.754, 25.543], [7.293, 7.613, 17.794], [1.13, 3.296, 15.448], [6.392, 6.606, 23.533], [2.891, 7.86, 25.114], [6.329, 3.145, 19.856], [2.891, 2.607, 25.11], [4.696, 4.306, 20.33], [9.892, 2.609, 25.111], [1.325, 1.446, 19.774], [9.959, 1.586, 21.437], [1.137, 9.007, 25.537], [1.141, 5.194, 24.017], [9.868, 6.925, 21.368], [9.634, 8.358, 19.746], [2.894, 1.36, 23.522], [6.368, 8.444, 19.997], [2.814, 7.128, 21.519], [4.637, 3.754, 25.538], [6.395, 6.942, 21.444], [3.395, 6.861, 18.017], [9.895, 4.079, 23.724], [8.134, 1.317, 25.48], [8.139, 8.009, 21.715], [1.148, 6.566, 25.486], [1.14, 10.446, 24.009], [0.799, 0.058, 17.707], [2.896, 6.61, 23.53], [2.89, 9.334, 23.728], [9.891, 6.606, 23.533], [8.143, 6.566, 25.488], [9.796, 3.07, 19.9], [0.044, 1.835, 18.28], [6.39, 1.356, 23.524], [4.643, 9.003, 25.536], [6.392, 7.858, 25.115], [8.258, 4.881, 18.071], [8.101, 2.709, 21.611], [9.892, 7.862, 25.112], [4.676, 5.511, 21.921], [4.679, 8.051, 21.574], [6.39, 2.608, 25.108], [8.143, 5.196, 24.015], [4.642, 6.563, 25.492], [1.082, 0.234, 21.871], [4.628, 0.191, 21.883], [6.32, 8.425, 12.231], [8.623, 0.77, 15.366], [4.615, 2.758, 21.687], [1.249, 5.532, 21.818], [6.395, 5.644, 19.909], [0.776, 3.84, 18.087], [4.034, 0.466, 13.956], [5.512, 8.849, 14.731], [5.955, 0.351, 12.443], [5.024, 9.418, 13.249], [1.536, 7.651, 18.51], [0.179, 5.796, 17.397], [9.829, 1.383, 14.092], [10.491, 6.162, 14.967], [9.013, 1.594, 16.917], [3.836, 0.583, 19.605], [1.121, 8.631, 14.93], [7.232, 5.966, 15.702], [5.045, 5.759, 17.547], [8.805, 9.521, 15.401], [4.323, 8.659, 18.485], [4.701, 9.549, 20.057], [7.028, 1.128, 14.973], [9.381, 8.164, 13.217], [6.904, 6.021, 17.367], [9.451, 0.508, 19.648], [0.077, 3.171, 14.128], [8.202, 5.442, 21.794], [10.123, 7.888, 14.982], [0.997, 9.494, 19.494], [1.091, 2.852, 21.847]]}, "structure_after_r2SCAN": {"cell_angstrom": [10.5, 10.5, 31.0], "elements": "O Si O Si O O O O O O Si O Si O O O O Si O Si O O O Si O O Si O O O O Si Si Si O O Si O Si O O O O O O O Si Si Si O Si O Si Si O Si O O O O Si O Si Si O O O O O O Si O O Hf O O O O O O O Hf O O Hf O O Hf Hf Hf Hf O O O O O Hf O O O O O Hf O Hf Hf Hf O Hf O Hf Hf O O O Hf O Hf Hf O O O O Hf O O O O O O Hf O O Hf O O Hf O O Hf Hf O O O O Mo O O O O O O O Mo O Pa O O O O O O O O O Mo O O Mo O Mo O Mo Pa O", "tags": "1000110001011011010110111001100111110001110011100010011110000100000001001121121222111222111222112121122121211221121121122122122221122211211222111111111111111111111111111111111", "positions_angstrom": [[0.856, 3.894, 9.961], [8.499, 0.38, 6.68], [6.005, 5.307, 8.273], [9.253, 5.872, 7.215], [7.482, 2.42, 12.112], [7.146, 3.729, 9.896], [2.183, 1.842, 8.461], [8.112, 10.235, 8.124], [0.698, 2.908, 6.541], [6.494, 8.927, 9.548], [9.8, 2.844, 7.388], [10.459, 6.195, 10.684], [0.975, 2.341, 9.477], [5.594, 0.103, 7.654], [4.128, 3.15, 12.68], [8.812, 10.707, 11.639], [1.512, 9.627, 8.13], [6.514, 7.813, 10.701], [10.091, 1.973, 8.724], [9.28, 7.114, 10.061], [4.522, 3.986, 10.201], [7.318, 10.379, 5.668], [6.675, 0.907, 10.097], [4.592, 4.45, 11.773], [3.858, 8.371, 12.44], [7.854, 5.862, 6.383], [1.434, 7.113, 6.366], [0.938, 4.356, 12.527], [2.789, 8.004, 10.099], [1.994, 0.681, 6.101], [9.397, 4.352, 7.754], [9.805, 9.443, 11.828], [1.69, 0.709, 11.88], [3.584, 1.643, 12.9], [9.693, 8.616, 10.439], [5.152, 6.998, 10.46], [5.011, 2.874, 6.465], [5.503, 6.865, 6.165], [4.252, 7.87, 6.173], [7.798, 6.835, 10.67], [3.909, 9.867, 19.994], [0.857, 1.521, 10.813], [9.069, 6.907, 8.479], [4.816, 9.271, 5.457], [0.885, 9.849, 11.981], [3.576, 5.752, 11.884], [7.472, 3.882, 11.464], [2.5, 8.381, 8.521], [2.096, 2.129, 6.857], [8.59, 2.023, 6.658], [3.753, 7.269, 11.216], [5.71, 4.23, 5.884], [5.738, 3.947, 9.149], [10.561, 4.664, 11.167], [9.027, 4.321, 11.586], [7.361, 0.915, 11.588], [1.936, 1.688, 13.212], [1.685, 7.072, 7.986], [0.053, 6.23, 6.247], [9.991, 10.393, 6.374], [1.025, 9.971, 6.6], [6.188, 4.704, 12.102], [6.66, 10.376, 8.836], [6.28, 5.552, 6.672], [3.852, 8.416, 7.64], [5.303, 1.534, 5.583], [3.381, 3.003, 6.431], [5.571, 2.79, 8.01], [1.128, 8.597, 5.771], [3.297, 0.761, 11.506], [5.718, 0.02, 6.031], [2.946, 6.941, 5.68], [2.03, 8.905, 21.046], [9.094, 10.367, 19.855], [7.434, 10.221, 23.216], [9.751, 4.582, 14.767], [3.994, 4.192, 19.461], [7.431, 4.974, 23.217], [7.443, 1.115, 19.437], [9.184, 4.648, 25.028], [9.184, 9.899, 25.029], [5.682, 6.088, 23.511], [3.104, 6.768, 16.272], [10.491, 8.49, 16.694], [9.152, 5.075, 19.676], [10.932, 10.222, 23.213], [2.19, 2.206, 24.976], [9.182, 11.337, 23.503], [2.207, 5.023, 19.827], [3.914, 2.426, 20.74], [7.375, 2.54, 20.895], [10.936, 2.248, 23.022], [5.684, 2.206, 24.975], [3.93, 4.975, 23.218], [4.021, 6.793, 19.373], [9.217, 1.096, 21.416], [5.684, 11.336, 23.504], [11.123, 6.468, 19.323], [2.181, 4.646, 25.036], [7.736, 8.048, 16.899], [1.469, 3.28, 15.461], [7.433, 7.498, 23.026], [3.932, 8.752, 24.607], [7.409, 4.003, 19.328], [3.932, 3.499, 24.603], [5.732, 5.172, 19.726], [10.933, 3.502, 24.604], [2.464, 2.213, 19.086], [10.996, 2.446, 20.938], [2.178, 9.899, 25.03], [2.183, 6.086, 23.51], [10.897, 7.788, 20.916], [10.677, 9.177, 19.332], [3.935, 2.252, 23.016], [7.473, 9.242, 19.394], [3.84, 8.026, 21.033], [5.679, 4.646, 25.031], [7.44, 7.786, 20.918], [4.326, 7.61, 17.562], [10.936, 4.971, 23.217], [9.176, 2.209, 24.973], [9.151, 8.885, 21.282], [2.189, 7.458, 24.98], [2.182, 11.338, 23.502], [1.662, 0.784, 17.182], [3.937, 7.502, 23.023], [3.931, 10.226, 23.221], [10.932, 7.498, 23.026], [9.185, 7.458, 24.981], [10.888, 3.87, 19.367], [1.114, 2.645, 17.691], [7.431, 2.248, 23.017], [5.684, 9.896, 25.029], [7.434, 8.75, 24.608], [9.28, 5.67, 17.543], [9.157, 3.593, 21.109], [10.933, 8.754, 24.605], [5.744, 6.386, 21.35], [5.739, 8.928, 21.009], [7.431, 3.501, 24.601], [9.185, 6.088, 23.508], [5.683, 7.455, 24.985], [2.116, 1.093, 21.309], [5.639, 1.052, 21.342], [6.412, 8.413, 12.197], [8.844, 1.38, 15.446], [5.66, 3.605, 21.12], [2.237, 6.396, 21.358], [7.545, 6.491, 19.379], [1.85, 4.779, 17.635], [4.227, 0.503, 13.861], [5.521, 8.795, 14.768], [6.398, 0.29, 12.734], [5.202, 9.434, 13.265], [2.486, 8.42, 18.03], [1.154, 6.676, 17.084], [9.788, 2.008, 13.914], [11.071, 6.949, 14.85], [9.625, 2.192, 16.805], [4.967, 1.389, 19.023], [1.331, 9.566, 14.583], [7.437, 5.879, 15.4], [5.743, 6.017, 17.631], [9.027, 10.131, 15.317], [5.328, 9.372, 18.001], [5.77, 10.36, 19.502], [7.228, 1.773, 15.417], [9.474, 8.626, 13.185], [7.571, 6.368, 17.021], [10.563, 1.288, 19.216], [0.367, 3.51, 14.124], [9.265, 6.318, 21.302], [10.472, 8.642, 14.876], [1.996, 10.355, 19.031], [2.169, 3.668, 21.27]]}, "run_times": ["melt and quench of 2 cells with the learned potential PET-MAD, 64 runs (175 atoms): 2,319 to 5,600 s each on 4 vCPUs (AMD EPYC, Intel Xeon).", "r²SCAN relaxation, 127 runs (175 atoms): 278 to 2,631 s each on 16 vCPUs (AMD EPYC, Intel Xeon).", "HSE06 single point, 4 runs (175 atoms): 526 to 1,227 s each on 16 vCPUs (AMD EPYC, Intel Xeon)."]}